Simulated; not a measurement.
{"series": "The size of Nb on a site of Ti in metals", "what_changes": "the host", "about": "These values are gathered from the members' own records, and the series may have further members that aren't given here. A pair of members is compared in the methods that have both. The methods disagree on it if two put it in opposite orders, each by more than any stated margin, and it's otherwise too close to tell if one is within that margin. Signs are counted likewise. A percentage is null where the mean size is within the margin. Agreement between methods doesn't show that they're right.", "quantities": [{"quantity": "the relaxation volume, in Å³", "methods_and_checks": ["Plane-wave PAW DFT, from supercells' stresses, with each method on its own lattice. On about 4×4×4 k-points the main method (PBEsol, or RPBE in Fe, Co and Ni) missed 63 measured volumes of solutes and vacancies in elemental metals by just over 25% of their mean size on average, with every clear sign right, which narrowly fails a mark that was set beforehand. It was worst in iron and for both vacancies that were checked, whose contractions came out about twice the measured ones. No compound was checked. The series' departures from straight lines depend on the k-mesh, and are unsure."], "members": [{"member": "C54 TiSi2", "PBEsol": 1.7, "r²SCAN": 1.8, "RPBE": 1.4}, {"member": "rock-salt TiC", "PBEsol": 2.5, "r²SCAN": 2.4, "RPBE": 2.3}, {"member": "rock-salt TiN", "PBEsol": 2.7, "r²SCAN": 2.8, "RPBE": 2.7}], "agreement": {"margin": 0.7, "all methods": {"on_each_member's_sign": {"agree": 3, "disagree": 0}, "on_each_pair's_order": {"agree": 1, "disagree": 0, "too_close_to_tell": 2}}, "r²SCAN against PBEsol": {"on_each_member's_sign": {"agree": 3, "disagree": 0}, "on_each_pair's_order": {"agree": 1, "disagree": 0, "too_close_to_tell": 2}, "mean_difference": 0.0333, "mean_absolute_difference_as_percent_of_the_mean_size": 4.3, "mean_absolute_difference_in_changes_between_members_as_percent_of_their_mean_size": null}, "RPBE against PBEsol": {"on_each_member's_sign": {"agree": 3, "disagree": 0}, "on_each_pair's_order": {"agree": 2, "disagree": 0, "too_close_to_tell": 1}, "mean_difference": -0.167, "mean_absolute_difference_as_percent_of_the_mean_size": 7.2, "mean_absolute_difference_in_changes_between_members_as_percent_of_their_mean_size": null}}}]}